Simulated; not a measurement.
{"formula": "LaAgCu2F8", "space_group": "I-4", "property": "magnetic ground state among collinear orders", "method": {"name": "r²SCAN+U (U = 3 eV on Cu)", "program": "dft", "known_error": "It can choose the wrong order, or give one to a crystal that really has none, and on three antiferromagnets of divalent Cu in our tests, r²SCAN with a U made the strongest coupling 1.3 to 1.9 times the measured one. Its competing phases and elements may have used any of our builds. Put on one zero, their energies agreed within 0.13 meV per atom in nine of ten, but about one magnetic run in fifty ended in another state."}, "notes": ["The moments are spins alone, and a site's is that within a sphere whose radius is about 0.4 of its atom's shortest bond.", "A label such as Cu1 counts that element's sites, in the structure's order.", "In our tests on five chlorides and bromides, the gap in r²SCAN with a U was up to 1.5 eV too narrow. We have tested no fluoride, whose gap may be several eV too narrow.", "Where Cu is beyond divalent, the gap and the moments can be false: r²SCAN with a U gave both to LaCuO₃, whose films are paramagnetic metals (Wang et al., arXiv:2504.07369, 2025)."], "caution": "Some of these results are doubtful; see the notes after them.", "values": {"magnetic_order": "ferromagnetic", "kind_of_order_is_decided_in_this_method": false, "net_moment_μB_per_formula_unit": 2.0, "magnetisation_T": 0.14, "site_moments_μB": {"Cu1": 0.78, "Cu2": 0.79, "F1": 0.05, "F2": 0.05}, "list_of_orders": [{"order": "spins opposed in half of the Cu1–Cu2 pairs at 3.85 Å, all of the Cu1–Cu1 pairs at 5.68 Å and all of the Cu2–Cu2 pairs at 5.68 Å", "energy_meV_per_magnetic_atom": -0.1}, {"order": "spins opposed in 1/4 of the Cu1–Cu2 pairs at 3.85 Å, half of the Cu1–Cu1 pairs at 5.68 Å and half of the Cu2–Cu2 pairs at 5.68 Å", "energy_meV_per_magnetic_atom": -0.1}, {"order": "spins opposed in half of the Cu1–Cu2 pairs at 3.85 Å, all of the Cu1–Cu1 pairs at 5.68 Å and none of the Cu2–Cu2 pairs at 5.68 Å", "energy_meV_per_magnetic_atom": -0.1}, {"order": "parallel spins", "energy_meV_per_magnetic_atom": 0}, {"order": "spins opposed in all of the Cu1–Cu2 pairs at 3.85 Å, none of the Cu1–Cu1 pairs at 5.68 Å and none of the Cu2–Cu2 pairs at 5.68 Å", "energy_meV_per_magnetic_atom": 0.0}]}, "structure": {"cell": {"a": 5.682, "c": 10.367}, "sites": [["Ag", "2a", 0, 0, 0], ["La", "2c", 0, 0.5, 0.25], ["Cu", "2b", 0, 0, 0.5], ["Cu", "2d", 0, 0.5, 0.75], ["F", "8g", 0.1205, 0.2949, 0.4482], ["F", "8g", 0.1437, 0.7882, 0.795]], "relaxed_in": "r²SCAN+U (U = 3 eV on Cu)", "starting_structure": "a calculated one from the Alexandria database"}, "ground_state": {"method": "r²SCAN+U", "program": "dft", "energy_above_hull_meV_per_atom": 93}, "notes_on_the_results": {"notes": ["By their coarse meshes of k-points, the list's energies can be several meV off.", "The lowest orders that were compared lie within 1 meV per magnetic atom of each other, so in this method the crystal would order only below about 10 K, if at all, unless other pairs of spins couple more strongly.", "The magnetic order is undecided, since the lowest states are too close to rank with confidence. One of them has opposed spins and no net moment, and the values are for another.", "No state is clearly lower than this one, of those found from eight collinear starts. The list's distances and energies, per Cu, are from rougher runs with fewer k-points, on the structure relaxed from parallel spins. With the full k-points, and relaxed only where that promised a gain, the best other state lies 0.1 meV per Cu lower. That is so slight that parallel spins are shown by convention. The gap depends on the order: in r²SCAN+U and on the same k-points, another state, with opposed spins and no net moment, has a gap that is 0.06 eV wider. The list leaves out further states, from −0.1 up.", "The electrons with a U may settle in several states, and this is the lowest that a search found in this cell."]}}